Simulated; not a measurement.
{"formula": "Mn2VSn", "space_group": "Fm-3m", "property": "optical response and colour of a metal", "method": {"name": "r²SCAN", "program": "dft", "known_error": "In our tests on 21 metals, its reflectance near 633 nm missed the measured one by 4 percentage points in the median, but by 19 to 28 in copper, TiN and AuAl₂, and in an earlier test by 38 in VN."}, "notes": ["The spectrum is that of independent particles, without local fields or spin–orbit coupling. The free electrons' damping isn't calculated, but taken as 0.1 eV. The transitions between bands are smeared by 0.1 eV, and their lifetimes, which would smooth peaks and dips, are left out.", "A reflectance is a flat surface's at normal incidence, and the colour is that of its mirror reflection in daylight. They and ε are means over polarisations. The film is free-standing and has that mean ε, and the sunlight is AM1.5G. The sphere is far smaller than the wavelength, and a value for a range is a mean over photon energy.", "These are the figures of the magnetic order that is given, and can change much with that order. The plasma energy and colour can be far off if the moments are false.", "The lowest plasmon is taken as the first energy at which ε₁ rises through zero with an ε₂ under 2, or under 5 if that zero is sharp. The strongest peak of energy loss can lie far higher. Over 8 eV ε₁ often grazes zero, so the plasmon can be many eV wide, and another zero could have counted. Its energy hasn't been tested against measurement.", "The remaining notes are on the crystal's structure and ground state.", "r²SCAN can give a metal moments that are too large, or that the real one lacks, and can choose the wrong order.", "r²SCAN's large moments on Mn made several metals' volumes over 5% too large in our tests."], "values": {"unscreened_plasma_energy_of_free_electrons_eV": 2.84, "lowest_plasmon_eV": 15.5, "interband_onset_eV": null, "reflectance_percent": {"450 nm": 52, "550 nm": 53, "633 nm": 58, "650 nm": 58}, "permittivity_at_633_nm": {"ε1": 6.5, "ε2": 31}, "interband_ε2": {"0.5 eV": 12, "0.75 eV": 17, "1 eV": 15, "1.25 eV": 19, "1.5 eV": 16, "2 eV": 29, "3 eV": 18, "5 eV": 8.5}, "colour_CIELAB": {"L*": 78, "a*": 4, "b*": 1, "C*": 4}, "sunlight_absorbed_by_an_opaque_piece_percent": 49, "daylight_through_a_10_nm_film_percent": 19, "absorption_of_a_small_sphere_in_water_um2_per_um3": {"400 to 700 nm": 11, "700 to 1350 nm": 3.0}, "mean_interband_ε2_from_800_to_2500_nm": 17}, "structure": {"cell": {"a": 6.35}, "sites": [["Mn", "8c", 0.25, 0.25, 0.25], ["V", "4a", 0, 0, 0], ["Sn", "4b", 0.5, 0.5, 0.5]], "relaxed_in": "r²SCAN", "starting_structure": "a calculated one from the Materials Project"}, "ground_state": {"method": "r²SCAN", "program": "dft", "energy_above_hull_meV_per_atom": 0, "magnetic_order": "ferrimagnetic"}, "notes_on_the_results": {"notes": ["The mean ε₁ first rises through zero at 0.46 eV, but with an ε₂ of 18 that is too damped to count as a plasmon. The lowest zero that is sharp, or has little loss, is the plasmon at 15.50 eV.", "Up to 8 eV, the mean ε₂ of the transitions between bands has local peaks of 34 at 1.8 eV and 7.9 at 6.7 eV. It is already over 1 at 0.3 eV, the lowest energy that is looked at, so no onset is given. A clear window, in which it stays under 1 just above the plasmon, is looked for only where the plasmon lies under 5 eV.", "The absorption of a small sphere of it in water has no strong, clear peak between 0.5 and 5 eV, but rises to 63 μm² per μm³ by 5 eV. The sphere's plasmon needs ε₁ near −3.5 and a small ε₂."]}, "run_times": {"this_property": ["r²SCAN single point with independent-particle optics (4 atoms, 15×15×15 k-mesh, 67 bands, k·p interpolation between the k-points, spin-polarised): 70 s on 4 vCPUs (Intel Xeon)."]}}